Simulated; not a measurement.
{"formula": "MgTeO3·6H2O", "space_group": "R3", "property": "band gap under pressure", "method": {"name": "r²SCAN+rVV10, from cells of slightly less and more volume with the shape and atoms relaxed, at 0 K", "program": "dft", "known_error": "In our tests of r²SCAN on nine mostly stiff crystals without moments, the gap's dE/d ln V was on average 1.0 eV from the measured one and its dE/dP 7 meV per GPa, though a soft crystal's error per GPa can be many times that."}, "notes": ["Its molecules, chains or layers are only weakly bound to one another, so the modulus, and any slope per GPa, is rough.", "The slopes leave out spin–orbit coupling, which can change them.", "The remaining notes are on the crystal's structure and ground state.", "In a crystal of molecules, the gap in r²SCAN+rVV10 was typically 35 to 45% narrower than by G₀W₀ in our tests."], "caution": "Some of these results are doubtful; see the notes after them.", "structure": {"cell": {"a": 8.933, "c": 8.767}, "sites": [["Mg", "3a", 0, 0, -0.0015], ["H", "9b", 0.0224, 0.1834, 0.2527], ["H", "9b", 0.0237, 0.4081, 0.7843], ["H", "9b", 0.0307, 0.5541, 0.5062], ["H", "9b", 0.1341, 0.761, 0.4944], ["Te", "3a", 0, 0, 0.5398], ["O", "9b", 0.0078, 0.8131, 0.8669], ["O", "9b", 0.0593, 0.2043, 0.4335], ["O", "9b", 0.1492, 0.476, 0.8088]], "relaxed_in": "r²SCAN+rVV10", "starting_structure": "a calculated one from the Materials Project"}, "values": {"gap_slope_with_pressure_meV_per_GPa": null, "gap_slope_with_log_volume_eV": null, "least_direct_gap_slope_with_log_volume_eV": 0.37, "hydrostatic_bulk_modulus_GPa": 34.6}, "ground_state": {"method": "r²SCAN+rVV10", "program": "dft", "energy_above_hull_meV_per_atom": 0, "band_gap_eV": 4.79, "band_gap_with_spin_orbit_eV": 4.7, "magnetic_order": "none"}, "notes_on_the_results": {"notes": ["With 2% less and more volume (steps of 0.02 in ln V), and the shape and atoms relaxed, the pressure changes by +0.73 and −0.65 GPa, which is a bulk modulus of 34.6 GPa. Each 1% of volume changes a by 0.19% and c by 0.63%.", "The r²SCAN+rVV10 gap changes by −28 meV when squeezed and by +12 meV when stretched. Those make no single slope, as the top of the valence bands moves to another k-point when squeezed. The squeezed side alone gives a dE/d ln V of 1.38 eV and the stretched side 0.62, and neither counts as a result.", "The least direct gap changes by −8 meV when squeezed and by +6 meV when stretched, so its dE/d ln V is 0.37 eV and its dE/dP is −10.6 meV per GPa.", "A slope of under 1 eV in the volume is within the method's error, so even its sign is unsure."]}, "run_times": {"this_property": ["r²SCAN+rVV10 relaxation in a fixed cell, 7 runs (23 atoms, 250 k-points): from 7 s (3 steps) to 19 s (6 steps) on 16 vCPUs, summing to 96 s.", "r²SCAN+rVV10 single point with band energies, 3 runs (23 atoms, 54 k-points, bands at 41 k-points): 5 to 9 s each on 16 vCPUs (Intel Xeon), summing to 22 s.", "Together these used 31 vCPU-minutes."]}}